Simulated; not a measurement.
{"formula": "Cs2KTlO3", "space_group": "C2/m", "property": "spin–orbit splittings at the band edges", "method": {"name": "r²SCAN with spin–orbit coupling", "program": "dft", "known_error": "In our tests on 11 semiconductors with no atom heavier than tellurium, r²SCAN's split-off energies were typically 5% under the measured ones (in Carrier and Wei, arXiv:cond-mat/0403409), while its gaps are usually too narrow, and its spin splittings have had only one test against measurement (Sakano et al., arXiv:1205.3005)."}, "notes": ["The bands, and so the gap, were made self-consistent with spin–orbit coupling, with no atom moved.", "The crystal has an inversion, which with time reversal keeps every level twofold, so no band's spins are split.", "Coordinates of k are in the reciprocal axes of the conventional cell.", "The remaining notes are on the crystal's structure and ground state.", "The gap in r²SCAN+rVV10 is typically 20 to 30% too narrow, by our tests."], "values": {"r²SCAN_gap_without_the_coupling_eV": 2.09, "r²SCAN_gap_with_the_coupling_eV": 2.09, "valence_top_at": "zone-boundary point k = (0.5, 0.5, 0)", "conduction_bottom_at": "Γ", "valence_spin_splitting_meV": 0, "valence_spin_splitting_coefficient_α_eV_Å": 0, "conduction_spin_splitting_meV": 0, "conduction_spin_splitting_coefficient_α_eV_Å": 0}, "structure": {"cell": {"a": 7.121, "b": 11.52, "c": 8.081, "beta": 101.56}, "sites": [["Cs", "4g", 0, 0.2132, 0], ["Cs", "4i", 0.1494, 0, 0.3551], ["K", "4h", 0, 0.2797, 0.5], ["Tl", "4i", 0.3636, 0, 0.8144], ["O", "4i", 0.3223, 0, 0.0802], ["O", "8j", 0.2439, 0.1525, 0.6892]], "relaxed_in": "r²SCAN+rVV10", "starting_structure": "a calculated one, made by putting other elements into a structure from the Materials Project or the Crystallography Open Database and relaxing it with the learned potential PET-OMat"}, "ground_state": {"method": "r²SCAN+rVV10", "program": "dft", "energy_above_hull_meV_per_atom": 23, "magnetic_order": "none"}, "notes_on_the_results": {"notes": ["Without the coupling, neither edge is a threefold level that lies clear of the other bands, so no split-off energy is given."]}, "run_times": {"this_property": ["r²SCAN single point, 2 runs (14 atoms): 12 s (30 k-points) and 56 s (128 k-points) on 4 vCPUs.", "r²SCAN single point with band energies, 2 runs (14 atoms, 30 k-points): 11 s (bands at 13 k-points) and 25 s (bands at 76 k-points) on 4 vCPUs.", "r²SCAN+SOC single point with band energies (14 atoms, 30 k-points, with a search for the band edges over many further k-points): 17 s on 16 vCPUs (Intel Xeon).", "Together these used 11 vCPU-minutes."]}}